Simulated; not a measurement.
{"formula": "Sr3Ca5Mn4Fe4O24", "space_group": "Cm", "property": "relaxed structure and formation energy", "method": {"name": "r²SCAN+U (U = 1.7 eV on Mn and 2.5 eV on Fe)", "program": "dft", "known_error": "On oxides and halides with a U in our tests, it missed measured formation enthalpies by 0.03 eV per atom and volumes by 1% on average. Its competing phases and elements may have used any of our builds. Put on one zero, their energies agreed within 0.13 meV per atom in nine of ten, but about one magnetic run in fifty ended in another state."}, "notes": ["DFT took every step of the relaxation. No distortion of lower symmetry was looked for, except any that an order of spins or orbitals brings, so the crystal may be unstable against one.", "The hull is built from a list of measured and predicted phases of these elements, in the same method. Most of those were relaxed by a learned potential and then loosely by DFT, which in a few left the potential's cell as it was.", "The energies of the metals with a U, and of O₂, F₂ and Cl₂, each have a shift that is fitted to measured formation enthalpies.", "The states at the Fermi level are averaged over about 0.1 eV.", "A label such as Sr1 counts that element's sites, in the structure's order.", "The formation energy is relative to fcc Sr (ferromagnetic in r²SCAN, unlike the real metal; the moments lower that metal by about 8 meV per Sr atom), fcc Ca, Mn's fitted energy, Fe's fitted energy and O₂'s fitted energy.", "r²SCAN+U can choose the wrong magnetic order, or give one to a crystal that really has none."], "caution": "Some of these results are doubtful; see the notes after them.", "values": {"formation_energy_eV_per_atom": -2.362, "energy_above_hull_meV_per_atom": 33, "band_gap_eV": 0.0, "states_at_fermi_level_per_eV_per_atom": 0.1, "unenhanced_sommerfeld_coefficient_mJ_per_K2_per_mol_of_atoms": 0.24, "density_g_per_cm3": 4.94, "volume_Å3_per_atom": 10.84, "magnetic_order": "ferrimagnetic", "kind_of_order_is_decided_in_this_method": true, "net_moment_μB_per_formula_unit": 22.0, "dimensions_of_bonding": 3, "is_polar": true, "nearest_neighbours_Å": {"Fe–O": 1.86, "Mn–O": 1.88, "Ca–O": 2.36, "Sr–O": 2.47}, "neighbours": {"Sr1 and Sr2": "12 O at 2.47 to 3.04 Å [SrO₁₂ cuboctahedron]", "Ca1, Ca3 and Ca4": "11 O at 2.36 to 2.89 Å [1 more O at 3.02 to 3.04 Å]", "Ca2": "12 O at 2.40 to 2.93 Å [CaO₁₂ cuboctahedron]", "Mn1, Mn2 and Mn3": "6 O at 1.88 to 1.94 Å [MnO₆ octahedron]", "Fe1 and Fe3": "6 O at 1.90 to 1.95 Å [FeO₆ octahedron, angles 86 to 93°]", "Fe2": "6 O (1 at 1.86, 2 at 1.88 and 3 at 1.90 Å) [FeO₆ octahedron, angles 86 to 92°]", "O1": "2 Mn at 1.88 and 1.90 Å (158° apart) and 3 Ca (1 at 2.36 and 2 at 2.67 Å)", "O2": "2 Mn at 1.94 Å (160° apart), 1 Ca at 2.40 Å and 3 Sr (2 at 2.69 and 1 at 3.04 Å)", "O3": "2 Fe at 1.90 and 1.95 Å (164° apart), 3 Sr (1 at 2.47 and 2 at 2.69 Å) and 1 Ca at 2.88 Å", "O4": "2 Fe at 1.86 and 1.91 Å (160° apart) and 3 Ca (1 at 2.37 and 2 at 2.72 Å)", "O5": "1 Mn at 1.89 Å, 1 Fe at 1.92 Å (Mn–O–Fe 166°), 3 Ca (1 at 2.46, 1 at 2.78 and 1 at 2.87 Å) and 1 Sr at 2.57 Å", "O6": "2 Mn at 1.91 and 1.92 Å (168° apart), 2 Sr at 2.53 and 2.55 Å and 2 Ca at 2.78 and 2.80 Å", "O7": "2 Fe at 1.88 and 1.91 Å (166° apart), 3 Ca (1 at 2.48, 1 at 2.81 and 1 at 2.89 Å) and 1 Sr at 2.57 Å", "O8": "1 Mn at 1.91 Å, 1 Fe at 1.92 Å (Mn–O–Fe 169°), 2 Sr at 2.55 Å and 2 Ca at 2.80 and 2.81 Å", "O9": "2 Fe at 1.90 and 1.94 Å (166° apart), 2 Ca at 2.49 and 2.50 Å and 2 Sr at 2.87 and 2.88 Å", "O10": "1 Mn at 1.90 Å, 1 Fe at 1.92 Å (Mn–O–Fe 164°), 3 Ca (1 at 2.45, 1 at 2.47 and 1 at 2.93 Å) and 1 Sr at 2.89 Å", "O11": "2 Mn at 1.90 and 1.92 Å (164° apart), 3 Ca (1 at 2.44, 1 at 2.46 and 1 at 2.90 Å) and 1 Sr at 2.88 Å", "O12": "1 Mn at 1.91 Å, 1 Fe at 1.93 Å (Mn–O–Fe 166°), 2 Ca at 2.49 Å and 2 Sr at 2.86 and 2.87 Å", "O13": "1 Mn at 1.88 Å, 1 Fe at 1.90 Å (Mn–O–Fe 159°) and 3 Ca (1 at 2.36, 1 at 2.69 and 1 at 2.70 Å)", "O14": "1 Mn at 1.92 Å, 1 Fe at 1.93 Å (Mn–O–Fe 165°), 3 Sr (1 at 2.47, 1 at 2.72 and 1 at 2.92 Å) and 1 Ca at 2.65 Å"}, "shortest_distances_of_other_pairs_Å": {"Ca–Mn": 3.22, "Ca–Fe": 3.24, "Sr–Mn": 3.28, "Sr–Fe": 3.28, "Fe–Fe": 3.72, "Mn–Mn": 3.72, "Mn–Fe": 3.72, "Ca–Ca": 3.74, "Sr–Ca": 3.75, "Sr–Sr": 3.77}, "lowest_mixture_of_other_formulas": [{"formula": "SrFeO3", "space_group": "Pm-3m", "share_of_atoms": 0.375, "formation_energy_eV_per_atom": -2.236, "structure_is_from": "the Materials Project"}, {"formula": "Ca2Mn3O8", "space_group": "C2/m", "share_of_atoms": 0.325, "formation_energy_eV_per_atom": -2.432, "structure_is_from": "the Materials Project"}, {"formula": "Ca2MnO4", "space_group": "I4_1/acd", "share_of_atoms": 0.175, "formation_energy_eV_per_atom": -2.784, "structure_is_from": "the Materials Project"}, {"formula": "CaFeO3", "space_group": "Pnma", "share_of_atoms": 0.125, "formation_energy_eV_per_atom": -2.231, "structure_is_from": "the Materials Project"}], "energy_above_that_mixture_meV_per_atom": 33}, "structure": {"cell": {"a": 10.78, "b": 10.68, "c": 7.532, "beta": 89.98}, "sites": [["Sr", "2a", 0, 0, 0], ["Sr", "4b", 0.2477, 0.2497, 0.0001], ["Ca", "2a", -0.0022, 0, 0.4985], ["Ca", "2a", 0.5039, 0, 0.002], ["Ca", "2a", 0.4967, 0, 0.4981], ["Ca", "4b", 0.2507, 0.2473, 0.4981], ["Mn", "2a", 0.2497, 0, 0.253], ["Mn", "2a", 0.2499, 0, 0.7464], ["Mn", "4b", 0.4992, 0.2492, 0.253], ["Fe", "2a", 0.7475, 0, 0.2531], ["Fe", "2a", 0.7469, 0, 0.7465], ["Fe", "4b", 0.4991, 0.2491, 0.7464], ["O", "2a", 0.2164, 0, 0.4986], ["O", "2a", 0.2817, 0, -0.0001], ["O", "2a", 0.7713, 0, 0.9959], ["O", "2a", 0.7163, 0, 0.5029], ["O", "4b", 0.1196, 0.3774, 0.2234], ["O", "4b", 0.1248, 0.125, 0.226], ["O", "4b", 0.1212, 0.3792, 0.7767], ["O", "4b", 0.1246, 0.1245, 0.7718], ["O", "4b", 0.3713, 0.3755, 0.7144], ["O", "4b", 0.3728, 0.1248, 0.7102], ["O", "4b", 0.3732, 0.1249, 0.2879], ["O", "4b", 0.3737, 0.3738, 0.2841], ["O", "4b", 0.5317, 0.2497, 0.4982], ["O", "4b", 0.4765, 0.2467, 0.0004]], "relaxed_in": "r²SCAN+U (U = 1.7 eV on Mn and 2.5 eV on Fe)", "before_relaxation": {"source": "a calculated one from the Materials Project", "space_group": "Cm", "cell": {"a": 10.93, "b": 10.927, "c": 7.723, "beta": 90.03}, "sites": [["Sr", "2a", 0, 0, 0], ["Sr", "4b", 0.2496, 0.2495, 0], ["Ca", "2a", 0.0005, 0, 0.4985], ["Ca", "2a", 0.4987, 0, 0.0003], ["Ca", "2a", 0.4986, 0, 0.4984], ["Ca", "4b", 0.2495, 0.2491, 0.4985], ["Mn", "2a", 0.2502, 0, 0.2515], ["Mn", "2a", 0.2503, 0, 0.7468], ["Mn", "4b", 0.4995, 0.2492, 0.2514], ["Fe", "2a", 0.7487, 0, 0.2516], ["Fe", "2a", 0.7487, 0, 0.747], ["Fe", "4b", 0.4995, 0.2492, 0.747], ["O", "2a", 0.25, 0, 0.4985], ["O", "2a", 0.253, 0, 0.0005], ["O", "2a", 0.7466, 0, 0.9955], ["O", "2a", 0.7488, 0, 0.5029], ["O", "4b", 0.1218, 0.3752, 0.2535], ["O", "4b", 0.1252, 0.1247, 0.2565], ["O", "4b", 0.125, 0.3783, 0.7451], ["O", "4b", 0.1263, 0.1236, 0.7427], ["O", "4b", 0.3722, 0.3766, 0.7429], ["O", "4b", 0.3745, 0.1218, 0.7452], ["O", "4b", 0.3757, 0.1229, 0.2536], ["O", "4b", 0.3755, 0.3734, 0.2564], ["O", "4b", 0.4995, 0.2494, 0.4959], ["O", "4b", 0.4997, 0.2468, 0.0029]]}}, "notes_on_the_results": {"notes": ["Through its 12 O, Sr1 shares faces with 4 Sr, 2 Ca, 4 Mn and 4 Fe, and corners with 12 Ca. Through its 12 O, Sr2 shares faces with 2 Sr, 4 Ca, 4 Mn and 4 Fe, and corners with 4 Sr and 8 Ca. Through its 11 to 12 O, each Ca shares faces with 0 to 4 Sr, 2 to 4 Ca, 2 to 4 Mn and 2 to 4 Fe, edges with 0 to 2 Ca, 0 to 2 Mn and 0 to 2 Fe, and corners with 4 to 8 Sr and 2 to 8 Ca. Through its 6 O, Mn1 shares faces with 3 Sr and 4 Ca, an edge with 1 Ca, and corners with 6 Mn (Mn–O–Mn 158 to 168°). Through their 6 O, Mn2 and Mn3 each share faces with 3 Sr and 4 Ca, an edge with 1 Ca, and corners with 2 Mn (Mn–O–Mn 158 to 168°) and 4 Fe. Through their 6 O, Fe1 and Fe3 each share faces with 3 Sr and 4 Ca, an edge with 1 Ca, and corners with 4 Mn and 2 Fe (Fe–O–Fe 160 to 166°). Through its 6 O, Fe2 shares faces with 3 Sr and 4 Ca, an edge with 1 Ca, and corners with 6 Fe (Fe–O–Fe 160 to 166°).", "No other structure of this formula was found to lie lower.", "Occupations of the d shells' natural orbitals, out of 1 for each spin, with U = 2.5 eV on Fe and 1.7 eV on Mn: Mn1, majority 0.99 × 3, 0.46, 0.45 and minority 0.32, 0.31, 0.16 × 2, 0.15; Mn2, majority 0.99 × 3, 0.56, 0.50 and minority 0.28, 0.27, 0.14 × 2, 0.13; Mn3, majority 0.99 × 3, 0.55, 0.49 and minority 0.28 × 2, 0.14 × 3; Fe1, majority 1.00 × 3, 0.89, 0.88 and minority 0.29 × 2, 0.16 × 2, 0.15. Other sites are left out.", "The electrons with a U may settle in several states, and this is the lowest that a search found in this cell.", "The crystal comes out as a metal with its U, which suits insulators: a U favours moments, and an order of charges or orbitals that would open a gap can be missed."]}, "run_times": {"relaxation_and_ground_state": ["The learned potential PET-OMat, first guess at the structure, which DFT may not use (40 atoms): 15 s on 4 vCPUs (AMD EPYC).", "r²SCAN+U single point, 157 runs: from 18 s (40 atoms, 18 k-points, spin-polarised, light settings) to 3.3 min (40 atoms, 200 k-points, spin-polarised) on 16 vCPUs, summing to 2.5 h.", "r²SCAN+U search for the lowest filling of the orbitals, 4 runs (40 atoms, 8 k-points, spin-polarised, light settings): 41 s to 13 min each on 4 vCPUs (AMD EPYC), summing to 26 min.", "r²SCAN+U relaxation, 7 runs (40 atoms, spin-polarised): from 1.7 min (32 k-points, 9 steps) to 5.3 min (96 k-points, 7 steps) on 16 vCPUs (AMD EPYC), summing to 20 min.", "r²SCAN+U single point with band energies, 2 runs (40 atoms, 200 k-points, spin-polarised): 2.4 min (bands at 10 k-points) and 5.0 min (bands at 131 k-points) on 16 vCPUs (AMD EPYC).", "Together these used 49 vCPU-hours."]}}